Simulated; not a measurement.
{"formula": "Zr5Sn", "space_group": "Cmmm", "property": "orbital make-up of the electronic states", "method": {"name": "r²SCAN, with Löwdin's projections of the states", "program": "our DFT code", "known_error": "In our tests on 61 crystals, our DFT code and VASP agreed within 0.05 eV on a centre and 1 point on a share nine times in ten, but another choice of orbitals often changes a share by 10 to 60% of itself, and typically moves a centre by 0.1 eV, or by 0.3 for an early metal's d and 0.7 for a metal's p."}, "notes": ["Our DFT code projects the states on free atoms' orbitals, made orthogonal by Löwdin's method, and our own script averages over energy, so counts and shares are approximate.", "A shell's centre is the mean energy of the middle 80% of its filled states, over all its element's atoms, and its marks are the means around their 10% and 90% points. Its count includes its share of the bonds, so a formally empty shell has one too.", "Energies are from the Fermi level, and states are counted down to −17 eV. A shell may have gaps between its marks, so its centre is a mean and needn't be a level. Weight in a distant band can pull a mark far out, and the centre too.", "Densities of states are of both spins, and are converged to about 5%, except beside narrow peaks and in dips. Those at the Fermi level are averaged over about 0.1 eV, so beside a steep edge they take in its tail.", "The rest of the states lies in shells that aren't named, such as most elements' outer s, or in no orbital, as between the atoms. Most metals' empty p shells aren't projected on, so their neighbours' counts and shares take in part of that weight.", "These states are calculated without spin–orbit coupling, which would split Sn 5p."], "caution": "The crystal's structure or ground state is in some doubt; see the notes after the results.", "structure": {"cell": {"a": 4.399, "b": 14.253, "c": 4.352}, "sites": [["Zr", "2a", 0, 0, 0], ["Zr", "4i", 0, 0.3334, 0], ["Zr", "4j", 0, 0.1683, 0.5], ["Sn", "2c", 0.5, 0, 0.5]], "relaxed_in": "r²SCAN", "starting_structure": "a calculated one from the Alexandria database"}, "values": {"filled_shells": {"Zr 4d": {"electrons_per_atom": 3.1, "centre_eV": -1.42, "lower_mark_eV": -3.2, "upper_mark_eV": -0.3}, "Sn 5s": {"electrons_per_atom": 1.3, "centre_eV": -8.08, "lower_mark_eV": -8.6, "upper_mark_eV": -6.1}, "Sn 5p": {"electrons_per_atom": 3.1, "centre_eV": -2.87, "lower_mark_eV": -4.3, "upper_mark_eV": -1.0}}, "states_at_the_fermi_level_per_eV_per_atom": 0.86, "mean_states_per_eV_per_atom_in_ranges_from_the_fermi_level": {"−1.5 to 0 eV": 1.05, "−0.3 to 0 eV": 1.08, "0 to 0.3 eV": 1.05, "0 to 1.5 eV": 0.96}, "shares_at_the_fermi_level_percent": {"Zr 4d": 84, "Sn 5p": 5, "the rest": 11}, "states_at_the_fermi_level_per_eV_per_atom_of_its_element": {"Zr 4d": 0.86, "Sn 5s": 0.022, "Sn 5p": 0.26}}, "ground_state": {"method": "r²SCAN", "program": "our DFT code", "energy_above_hull_meV_per_atom": 33, "magnetic_order": "none"}, "notes_on_the_results": {"notes": ["Within 1.5 eV of the Fermi level the density of states, per eV and atom and averaged over about 0.1 eV, is highest (1.48) at +0.75 eV. It stays above half of that from −2.53 to +1.08 eV, which reaches beyond those 1.5 eV. Within 1.5 eV of the Fermi level it is lowest (0.49) at +1.25 eV.", "The remaining notes are on the crystal's structure and ground state.", "Learned potentials relaxed some other structures of this formula and put them higher, and DFT didn't calculate them, so one may still be lower."]}, "run_times": {"this_property": ["Our DFT code, r²SCAN single point with density of states (6 atoms, 648 k-points, 3,840-point k-mesh for the density of states): 21 s on 16 vCPUs (AMD EPYC)."]}}